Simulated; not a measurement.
{"formula": "Y5GaS4", "space_group": "I4/m", "property": "electric field gradients and quadrupole couplings", "method": {"name": "r²SCAN", "program": "dft", "known_error": "In our tests on 74 crystals, 83 quadrupole couplings of various elements lay typically 10% from the measured ones, and within 25% four times in five, though small ones can be far off."}, "notes": ["The gradients are for atoms at rest. Vzz is the tensor's principal value of largest size. A coupling is the size of eQVzz/h, for the isotope's tabulated quadrupole moment Q (Stone, IAEA, INDC(NDS)-0833, 2021). A site's number counts its element's sites in the structure's order."], "caution": "Some of these results are doubtful; see the notes after them.", "values": {"sites": {"Y1": {"Vzz_1e21_V_per_m2": -8.96, "asymmetry": 0.0}, "Y2": {"Vzz_1e21_V_per_m2": -5.18, "asymmetry": 0.02}, "Ga": {"Vzz_1e21_V_per_m2": 2.27, "asymmetry": 0.0, "Vzz_axis": "along c (towards a neighbouring Y)", "isotope": "69Ga", "quadrupole_coupling_size_MHz": 9.4, "highest_NQR_line_MHz": 4.7}, "S": {"Vzz_1e21_V_per_m2": 0.83, "asymmetry": 0.95, "isotope": "33S", "quadrupole_coupling_size_MHz": 1.39, "highest_NQR_line_MHz": 0.793}}}, "structure": {"cell": {"a": 8.891, "c": 5.604}, "sites": [["Y", "2a", 0, 0, 0], ["Y", "8h", 0.2008, 0.4002, 0], ["Ga", "2b", 0, 0, 0.5], ["S", "8h", 0.0995, 0.6975, 0]], "relaxed_in": "r²SCAN", "starting_structure": "a calculated one from the Alexandria database"}, "ground_state": {"method": "r²SCAN", "program": "dft", "energy_above_hull_meV_per_atom": 0, "magnetic_order": "none"}, "notes_on_the_results": {"notes": ["By Löwdin's projections, Ga's p orbital along the axis of Vzz holds 0.89 electrons, and the two across it 0.96 each on average. These counts move charge from anions to cations, so they compare only between sites with like neighbours, and to about 0.03 electron. In our tests an imbalance of under 0.2 electron followed the gradient poorly.", "At Y1, Y2 and S, a coarser mesh of k-points may change the gradient by up to a quarter, or by 0.04 × 10²¹ V/m² where it is small.", "Where the asymmetry is near 1, Vzz's sign and axis say little."]}, "run_times": {"this_property": ["r²SCAN single point with electric field gradients, 2 runs (10 atoms): 9 s (864 k-points) and 19 s (2,048 k-points) on 16 vCPUs (AMD EPYC).", "r²SCAN single point (10 atoms, 384 k-points): 20 s on 4 vCPUs (AMD EPYC).", "Together these used 8.8 vCPU-minutes."]}}